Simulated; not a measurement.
{"formula": "Ba4Sr3In", "space_group": "P4/mmm", "property": "orbital make-up of the electronic states", "method": {"name": "r²SCAN, with Löwdin's projections of the states", "program": "our DFT code", "known_error": "In our tests on 61 crystals, our DFT code and VASP agreed within 0.05 eV on a centre and 1 point on a share nine times in ten, but another choice of orbitals often changes a share by 10 to 60% of itself, and typically moves a centre by 0.1 eV, or by 0.3 for an early metal's d and 0.7 for a metal's p."}, "notes": ["Our DFT code projects the states on free atoms' orbitals, made orthogonal by Löwdin's method, and our own script averages over energy, so counts and shares are approximate.", "A shell's centre is the mean energy of the middle 80% of its filled states, over all its element's atoms, and its marks are the means around their 10% and 90% points. Its count includes its share of the bonds, so a formally empty shell has one too.", "Energies are from the Fermi level, and states are counted down to −17 eV. A shell may have gaps between its marks, so its centre is a mean and needn't be a level. Weight in a distant band can pull a mark far out, and the centre too.", "Densities of states are of both spins, and are converged to about 5%, except beside narrow peaks and in dips. Those at the Fermi level are averaged over about 0.1 eV, so beside a steep edge they take in its tail.", "The rest of the states lies in shells that aren't named, such as most elements' outer s, or in no orbital, as between the atoms. Most metals' empty p shells aren't projected on, so their neighbours' counts and shares take in part of that weight.", "The empty d shells of Ba and Sr are projected on for the shares, and not for the counts.", "The d shells of Ba and Sr are wide enough to take in part of the neighbours' states, so their weight at the Fermi level can be too high.", "These states are calculated without spin–orbit coupling, which would split Ba 5p and In 5p."], "caution": "The crystal's structure or ground state is in some doubt; see the notes after the results.", "values": {"filled_shells": {"Ba 5p": {"electrons_per_atom": 6.0, "centre_eV": -14.61, "lower_mark_eV": -15.0, "upper_mark_eV": -14.2}, "In 5s": {"electrons_per_atom": 1.7, "centre_eV": -5.0, "lower_mark_eV": -5.7, "upper_mark_eV": -3.2}, "In 5p": {"electrons_per_atom": 2.9, "centre_eV": -1.0, "lower_mark_eV": -4.2, "upper_mark_eV": -0.3}}, "states_at_the_fermi_level_per_eV_per_atom": 0.52, "mean_states_per_eV_per_atom_in_ranges_from_the_fermi_level": {"−1.5 to 0 eV": 0.95, "−0.3 to 0 eV": 0.61, "0 to 0.3 eV": 0.87, "0 to 1.5 eV": 1.6}, "shares_at_the_fermi_level_percent": {"Ba 5d": 46, "Sr 4d": 24, "In 5p": 14, "In 5s": 1, "the rest": 14}, "states_at_the_fermi_level_per_eV_per_atom_of_its_element": {"Ba 5d": 0.48, "Sr 4d": 0.34, "In 5s": 0.037, "In 5p": 0.6}}, "structure": {"cell": {"a": 4.221, "c": 25.293}, "sites": [["Ba", "2g", 0, 0, 0.1382], ["Ba", "2g", 0, 0, 0.4173], ["Sr", "1c", 0.5, 0.5, 0], ["Sr", "2h", 0.5, 0.5, 0.2755], ["In", "1d", 0.5, 0.5, 0.5]], "relaxed_in": "r²SCAN", "starting_structure": "a calculated one from the Alexandria database"}, "ground_state": {"method": "r²SCAN", "program": "our DFT code", "energy_above_hull_meV_per_atom": 27, "magnetic_order": "antiferromagnetic"}, "notes_on_the_results": {"notes": ["Within 1.5 eV of the Fermi level the density of states, per eV and atom and averaged over about 0.1 eV, is highest (2.14) at +0.60 eV. Within 1.5 eV of the Fermi level it is lowest (0.47) at −0.05 eV.", "The remaining notes are on the crystal's structure and ground state.", "DFT often gives a metal weak moments that the real one lacks, so this one's may not be real."]}, "run_times": {"this_property": ["Our DFT code, r²SCAN single point with density of states, 2 runs (16 atoms, 243 k-points, 768-point k-mesh for the density of states, spin-polarised): 5.3 to 5.4 min each on 16 vCPUs (AMD EPYC).", "Of these, the runs added for the analysis of the shells (methods run: r²SCAN) used 87 vCPU-minutes.", "Of these, the runs added for the analysis of the Fermi level (methods run: r²SCAN) used 85 vCPU-minutes.", "A calculation may also rest on runs that weren't added for it."]}}